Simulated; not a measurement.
{"formula": "La3GdO", "space_group": "Pm-3m", "property": "phonon-limited electrical resistivity", "method": {"name": "Harmonic phonons and their coupling to each spin's electrons by linear response in PBEsol, without spin–orbit coupling, and then the Boltzmann equation with the spins held in the ground state's order, whose result our own script scales to the converged plasma energies", "program": "dft", "known_error": "It leaves out magnons and disorder of the spins, and in our tests it gave 0.24 to 0.79 times the measured resistivities of seven magnets that are ordered at 300 K, and Fe's current a polarisation of 21%, against 77% measured in a film (arXiv:2412.20531), but no crystal in those tests has f electrons among its bands."}, "notes": ["The mesh of phonons stands for a supercell 14 Å wide.", "The resistivity that is given without an axis is the inverse of the conductivity's mean over directions, any mean free path is a mean too, and each plasma energy a root mean square.", "Magnons and disorder of the spins are left out. They add to the resistivity and mix the two spins' currents, the more so the nearer the ordering temperature is, which isn't calculated here. PBEsol treats the f electrons of Gd as ordinary band electrons, which is wrong where they are nearly localised.", "A magnet's phonons are interpolated plainly, with no correction from the mesh for the Fermi surface, which can put λ a fifth or more off.", "These numbers are for spins that are held in order, which can itself make directions differ. If the real crystal orders only below 300 K, or not at all, then at 300 K its current isn't polarised, and any disordered moments may scatter more than the phonons do.", "It's in PBEsol since we don't run r²SCAN's linear response on magnets."], "caution": "The crystal's structure or ground state is in some doubt; see the notes after the results.", "structure": {"cell": {"a": 5.173}, "sites": [["La", "3c", 0, 0.5, 0.5], ["Gd", "1a", 0, 0, 0], ["O", "1b", 0.5, 0.5, 0.5]], "relaxed_in": "r²SCAN+rVV10", "starting_structure": "a calculated one from the Alexandria database"}, "values": {"resistivity_300K_microohm_cm": 47, "resistivity_by_axis_300K_microohm_cm": {"a": 39, "b": 52, "c": 52}, "current_weighted_mean_free_path_300K_nm": 3.7, "size_of_the_currents_spin_polarisation_percent": 0, "carriers_by_spin": {"each": {"plasma_energy_eV": 2.6, "states_at_fermi_level_per_eV_per_atom": 0.51, "electron_phonon_coupling_lambda": 0.54, "transport_electron_phonon_coupling": 0.53}}}, "ground_state": {"method": "r²SCAN+rVV10", "program": "dft", "energy_above_hull_meV_per_atom": 0, "magnetic_order": "antiferromagnetic"}, "notes_on_the_results": {"notes": ["The values aren't for the structure given, but for the one to which it relaxes again in PBEsol without dispersion forces, where its volume is 5.0% smaller. The moments within its atoms' spheres are 6% below the ground state's.", "The two spins conduct alike along every direction, so the current isn't polarised.", "Any mean free path isn't scaled to the converged plasma energies, and its convergence wasn't checked. With an eighth of the points on the mesh for the Fermi surface, the resistivity differs by up to 10%. For a spin that carries much of the current, the density of states on the mesh for the Fermi surface is 4% below the converged one, so λ is probably about as much too low. The phonons' own mesh wasn't refined. At q = (0, 0.25, 0.25) and q = (0.5, 0.25, 0.25) in the reciprocal axes of the cell that is given, where a distortion would double the magnetic cell, the phonons are merely interpolated, so an instability there could be missed.", "The remaining notes are on the crystal's structure and ground state.", "In its magnetic order, a distortion strains the crystal by up to 0.3%, which is averaged out in the structure that is given.", "r²SCAN+rVV10 can choose the wrong magnetic order in a metal."]}, "run_times": {"this_property": ["PBEsol single point, 2 runs (10 atoms, spin-polarised): 9 s (48 k-points) and 31 s (350 k-points) on 4 vCPUs (AMD EPYC).", "PBEsol relaxation (10 atoms, 175 k-points, spin-polarised, 4 steps): 12 s on 16 vCPUs (AMD EPYC).", "PBEsol DFPT electron–phonon coupling with its ground state and Boltzmann resistivity (10 atoms, 64 k-points, 8-point q-mesh, 1,728-point fine k- and q-mesh, spin-polarised): 22 min on 60 vCPUs (Intel Xeon).", "Together these used 22 vCPU-hours."]}}